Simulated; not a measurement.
{"formula": "Zr2Cu2Ga", "space_group": "Immm", "property": "magnetic ground state among collinear orders", "method": {"name": "r²SCAN", "program": "dft", "known_error": "On metals with no moment on V to Ni or in an f shell in our tests, it told rightly whether a magnet has a net moment or is an antiferromagnet in 4 of 7, gave moments to 7 of 18 that have no magnetic order, and made weak magnets' moments several times too large. Its competing phases and elements may have used any of our builds. Put on one zero, their energies agreed within 0.13 meV per atom in nine of ten, but about one magnetic run in fifty ended in another state."}, "notes": ["The moments are spins alone, and a site's is that within a sphere whose radius is about 0.4 of its atom's shortest bond.", "The polarisation is averaged over about 0.1 eV.", "r²SCAN can give a metal moments that are too large, or that the real one lacks, and can choose the wrong order."], "caution": "Some of these results are doubtful; see the notes after them.", "structure": {"cell": {"a": 3.969, "b": 5.283, "c": 8.018}, "sites": [["Zr", "4i", 0, 0, 0.2989], ["Cu", "4g", 0, 0.2717, 0], ["Ga", "2b", 0, 0.5, 0.5]], "relaxed_in": "r²SCAN", "starting_structure": "a calculated one from the Alexandria database"}, "values": {"magnetic_order": "ferromagnetic", "kind_of_order_is_decided_in_this_method": false, "net_moment_μB_per_formula_unit": 1.13, "magnetisation_T": 0.16, "site_moments_μB": {"Zr": 0.29, "Cu": 0.05}, "spin_polarisation_at_fermi_level_percent": 23, "list_of_orders": [{"order": "parallel spins", "energy_meV_per_magnetic_atom": 0}, {"order": "spins opposed in half of the Zr–Zr pairs at 3.40 Å, none at 3.97 Å and all at 4.79 Å", "energy_meV_per_magnetic_atom": 3.9}, {"order": "spins opposed in half of the Zr–Zr pairs at 3.40 Å, all at 3.97 Å and all at 4.79 Å", "energy_meV_per_magnetic_atom": 6.3}, {"order": "spins opposed in half of the Zr–Zr pairs at 3.40 Å, none at 3.97 Å and none at 4.79 Å", "energy_meV_per_magnetic_atom": 7.3}]}, "ground_state": {"method": "r²SCAN", "program": "dft", "energy_above_hull_meV_per_atom": 85}, "notes_on_the_results": {"notes": ["By their coarse meshes of k-points, the list's energies can be several meV off.", "The magnetic order is undecided, since the lowest states are too close to rank with confidence. One of them has opposed spins and no net moment, and the values are for another.", "This is the lowest state found from 12 collinear starts. The list's distances and energies, per Zr, are from rougher runs with fewer k-points, on the structure relaxed from parallel spins. With the two compared states relaxed and with the full k-points, the best other state lies 3.6 meV per Zr higher. The list leaves out further states, from +9.7 up."]}}